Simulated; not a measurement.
{"formula": "TbBi2O4Cl", "space_group": "P4/mmm", "property": "electric field gradients and quadrupole couplings", "method": {"name": "r²SCAN", "program": "our DFT code", "known_error": "In our tests on 74 crystals, 83 quadrupole couplings of various elements lay typically 10% from the measured ones, and within 25% four times in five, though small ones can be far off."}, "notes": ["The gradients are for atoms at rest. Vzz is the tensor's principal value of largest size. A coupling is the size of eQVzz/h, for the isotope's tabulated quadrupole moment Q (Stone, IAEA, INDC(NDS)-0833, 2021, and for Bi arXiv:2503.19488). The gradients are calculated with harder PAW data than usual, which can change the gradients at elements other than Bi by about a tenth.", "Spin–orbit coupling is left out, which can move the gradients at and beside Bi. In our tests it moved some heavy elements' by next to nothing, and Bi's in Bi₂Se₃ by over half.", "Any hyperfine field from the 4f moments of Tb is left out.", "The remaining notes are on the crystal's structure and ground state.", "Tb is calculated as trivalent, with its 4f electrons held in the core, so their moment and levels are left out. Its PAW file is pslibrary's, regenerated with an added f projector that was set by agreement with VASP.", "Tb's filled 4f level can really lie above the anions' bands, and narrow the gap greatly.", "The gap in r²SCAN is typically 20 to 30% too narrow, by our tests.", "With spin–orbit coupling a gap in r²SCAN is usually too narrow, so it needn't be nearer the real one than the gap without.", "The ground state's values with spin–orbit coupling are our DFT code's without it, plus the changes that VASP finds in r²SCAN, since our DFT code can't add it with our PAW files that hold 4f electrons in the core."], "caution": "Some of these results are doubtful; see the notes after them.", "structure": {"cell": {"a": 3.868, "c": 8.989}, "sites": [["Tb", "1a", 0, 0, 0], ["Bi", "2h", 0.5, 0.5, 0.2776], ["O", "4i", 0, 0.5, 0.1547], ["Cl", "1b", 0, 0, 0.5]], "relaxed_in": "r²SCAN", "starting_structure": "a measured one from the Crystallography Open Database"}, "values": {"sites": {"Tb": {"Vzz_1e21_V_per_m2": null}, "Bi": {"Vzz_1e21_V_per_m2": -25.2, "asymmetry": 0.0, "Vzz_axis": "along c", "isotope": "209Bi", "quadrupole_coupling_size_MHz": 257, "highest_NQR_line_MHz": 42.8}, "O": {"Vzz_1e21_V_per_m2": 6.68, "asymmetry": 0.94, "isotope": "17O", "quadrupole_coupling_size_MHz": 4.14, "highest_NQR_line_MHz": 1.1}, "Cl": {"Vzz_1e21_V_per_m2": 0.45, "asymmetry": 0.0, "isotope": "35Cl", "quadrupole_coupling_size_MHz": 0.884, "highest_NQR_line_MHz": 0.442}}}, "ground_state": {"method": "r²SCAN", "program": "our DFT code", "energy_above_hull_meV_per_atom": 0, "magnetic_order_without_4f_moments": "none"}, "notes_on_the_results": {"notes": ["In 10²¹ V/m², Vzz comes out as −5.39 (asymmetry 0.00) at Tb. That isn't given as a value, since the 4f electrons are frozen as a round shell, which leaves out their own gradient.", "By Löwdin's projections, Bi's p orbital along the axis of Vzz holds 0.67 electrons, and the two across it 0.53 each on average. These counts move charge from anions to cations, so they compare only between sites with like neighbours, and to about 0.03 electron. In our tests an imbalance of under 0.2 electron followed the gradient poorly.", "Where the asymmetry is near 1, Vzz's sign and axis say little.", "The remaining notes are on the crystal's structure and ground state.", "The ground state's band edges weren't searched for again with spin–orbit coupling, so its gap with that may be too wide."]}, "run_times": {"this_property": ["Our DFT code, r²SCAN single point with electric field gradients (8 atoms, 294 k-points, 800 eV cutoff): 7 s on 4 vCPUs (AMD EPYC).", "Our DFT code, r²SCAN single point (8 atoms, 294 k-points): 5 s on 4 vCPUs (AMD EPYC).", "Together these used 48 vCPU-seconds."]}}